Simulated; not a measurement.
{"formula": "Sb4As3Se", "space_group": "Pm", "property": "relaxed structure and formation energy", "method": {"name": "r²SCAN+rVV10", "program": "dft", "known_error": "On compounds with a large volume per atom in our tests, it missed measured formation enthalpies by 0.06 eV per atom and volumes by 1.7% on average. Its competing phases and elements may have used one too. Put on one zero, their energies agreed within 0.13 meV per atom in nine of ten, but about one magnetic run in fifty ended in another state."}, "notes": ["A learned potential took the relaxation's first steps, and DFT finished it. No distortion of lower symmetry was looked for, except any that an order of spins or orbitals brings, so the crystal may be unstable against one.", "The values with spin–orbit coupling rest on a further run, with no atom moved. All the others leave it out.", "The hull is built from a list of measured and predicted phases of these elements, in the same method. Most of those were relaxed by a learned potential and then loosely by DFT, which in a few left the potential's cell as it was.", "The states at the Fermi level are averaged over about 0.1 eV.", "A label such as Sb1 counts that element's sites, in the structure's order.", "The formation energy is relative to rhombohedral Sb, grey As and trigonal Se.", "Our list of phases has no other structure of this formula, so none was compared."], "structure": {"cell": {"a": 7.256, "b": 4, "c": 7.4, "beta": 107.05}, "sites": [["Sb", "1a", 0, 0, 0], ["Sb", "1a", 0.4799, 0, 0.4805], ["Sb", "1b", 0.0124, 0.5, 0.5008], ["Sb", "1b", 0.5093, 0.5, 0.0069], ["As", "1a", 0.2396, 0, 0.6985], ["As", "1a", 0.7414, 0, 0.2003], ["As", "1b", 0.2497, 0.5, 0.2132], ["Se", "1b", 0.7507, 0.5, 0.705]], "relaxed_in": "r²SCAN+rVV10", "before_relaxation": {"source": "a calculated one from the Alexandria database", "space_group": "Pm", "cell": {"a": 7.382, "b": 4.037, "c": 7.461, "beta": 107.24}, "sites": [["Sb", "1a", 0, 0, 0], ["Sb", "1a", 0.4833, 0, 0.4834], ["Sb", "1b", 0.0168, 0.5, 0.4974], ["Sb", "1b", 0.5113, 0.5, 0.0053], ["As", "1a", 0.2392, 0, 0.6996], ["As", "1a", 0.7402, 0, 0.2013], ["As", "1b", 0.2414, 0.5, 0.2073], ["Se", "1b", 0.7391, 0.5, 0.6973]]}}, "values": {"formation_energy_eV_per_atom": 0.006, "energy_above_hull_meV_per_atom": 76, "cohesive_energy_eV_per_atom": 2.88, "band_gap_eV": 0.0, "states_at_fermi_level_per_eV_per_atom": 0.36, "unenhanced_sommerfeld_coefficient_mJ_per_K2_per_mol_of_atoms": 0.84, "density_g_per_cm3": 6.39, "volume_Å3_per_atom": 25.67, "magnetic_order": "none", "formation_energy_with_spin_orbit_eV_per_atom": 0.009, "band_gap_with_spin_orbit_eV": 0.0, "states_at_fermi_level_with_spin_orbit_per_eV_per_atom": 0.35, "dimensions_of_bonding": 3, "is_polar": true, "nearest_neighbours_Å": {"Sb–As": 2.7, "Sb–Se": 2.75}, "neighbours": {"Sb1": "4 As (1 at 2.71, 2 at 2.85 and 1 at 3.21 Å) and 2 Se at 3.12 Å [SbAs₄Se₂ octahedron, uneven bonds, angles 80 to 97°]", "Sb2": "4 As (1 at 2.70, 2 at 2.96 and 1 at 3.20 Å) and 2 Se at 2.95 Å [SbAs₄Se₂ octahedron, uneven bonds, angles 84 to 96°]", "Sb3": "5 As (2 at 2.73, 1 at 3.10 and 2 at 3.20 Å) and 1 Se at 2.75 Å", "Sb4": "5 As (2 at 2.73, 1 at 2.75 and 2 at 3.23 Å) and 1 Se at 3.22 Å", "As1 and As2": "6 Sb (3 at 2.70 to 2.73 and 3 at 3.20 to 3.23 Å)", "As3": "6 Sb at 2.75 to 3.10 Å", "Se": "6 Sb at 2.75 to 3.22 Å"}, "shortest_distances_of_other_pairs_Å": {"Sb–Sb": 3.98}, "lowest_mixture_of_other_formulas": [{"formula": "SbAs", "space_group": "R3m", "share_of_atoms": 0.625, "formation_energy_eV_per_atom": -0.011, "structure_is_from": "the Materials Project"}, {"formula": "Sb2AsSe2", "space_group": "C2/m", "share_of_atoms": 0.312, "formation_energy_eV_per_atom": -0.2, "structure_is_from": "our own calculations"}, {"formula": "Sb", "share_of_atoms": 0.062}], "energy_above_that_mixture_meV_per_atom": 76}, "notes_on_the_results": {"notes": ["No lower state came from starting with parallel or opposed spins."]}, "run_times": {"relaxation_and_ground_state": ["The learned potential PET-MAD, first guess at the structure, which DFT may not use (8 atoms): 10 s on 4 vCPUs (AMD EPYC).", "r²SCAN+rVV10 single point, 11 runs: from 16 s (8 atoms, 50 k-points, spin-polarised) to 50 s (16 atoms, 84 k-points, spin-polarised, light settings) on 4 vCPUs, summing to 5.4 min.", "r²SCAN+rVV10 relaxation, 2 runs (8 atoms): 2.8 min (200 k-points, 16 steps) and 5.0 min (462 k-points, 15 steps) on 4 vCPUs (Intel Xeon 6975P-C).", "r²SCAN+rVV10 single point with band energies (8 atoms, 240 k-points, bands at 280 k-points): 4 s on one H100 GPU.", "r²SCAN+rVV10 single point with density of states (8 atoms, 96 k-points, 768-point k-mesh for the density of states): 65 s on 4 vCPUs (Intel Xeon Platinum 8488C).", "r²SCAN+rVV10+SOC single point with density of states (8 atoms, 96 k-points, 768-point k-mesh for the density of states): 4 s on one H100 GPU.", "Together these used 58 vCPU-minutes and 8 s of an H100."]}}